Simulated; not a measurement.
{"formula": "C16H6O8Pb2", "space_group": "C2/m", "property": "point defect", "of": {"defect": "F on O's site", "site": ["O", "8j", 0.2047, 0.1908, 0.7917]}, "method": {"name": "HSE06 supercell at one k-point, with the atoms held where r²SCAN+rVV10 left them after a search in PBEsol, and corrected for its size", "program": "VASP 6.6.1, with our DFT code for the band gap and the permittivities, and pydefect 0.10.1 for the correction"}, "notes": ["Charges from +1 to −1 were calculated, in a supercell of 96 atoms whose images lie 9.5 Å apart. There, at one mean-value k-point, away from Γ, VASP relaxed twelve defect structures with PBEsol, and then, with r²SCAN+rVV10, the best at each charge that the defect held. A relaxation stops, often at its first step in the second functional, once it is predicted to gain under 4 meV more in the first or 8 meV in the second, and that gain is counted. One that runs out of steps may have up to 50 meV left. The size correction (after Kumagai and Oba) uses a static permittivity of 5.8 to 9.5 by axis. Of two sites it is on the one that is lowest at a charge of +1, by 0.04 eV in PBEsol. Its other charges were started only there, and on another site its levels may differ.", "VASP then ran HSE06 on three of the defect's structures and on the perfect cell, with the atoms held. Those are the states that were stable in r²SCAN or might become so, and the hybrid hasn't tested any other charge. The valence-band top is the perfect cell's highest level, moved by r²SCAN's step from its k-point to the true top, and the gap of 3.3 eV is HSE06's by our DFT code. These values leave out spin–orbit coupling, which hardly changes the ground state's gap.", "In such a compound of Pb, HSE06's gap may be too wide as well as too narrow, and the levels' depths err with it.", "The remaining notes are on the crystal's structure and ground state.", "The gap in r²SCAN+rVV10 is typically 20 to 30% too narrow, by our tests."], "caution": "Some of these results are doubtful; see the notes after them.", "structure": {"cell": {"a": 9.13, "b": 18.686, "c": 4.608, "beta": 117.89}, "sites": [["Pb", "4g", 0, 0.2254, 0], ["H", "4i", 0.113, 0, 0.396], ["H", "8j", 0.0911, 0.3847, 0.7246], ["C", "4i", 0.1986, 0, 0.6556], ["C", "4i", 0.4344, 0, 0.3263], ["C", "8j", 0.1305, 0.4361, 0.8449], ["C", "8j", 0.1889, 0.1323, 0.6407], ["C", "8j", 0.2466, 0.4358, 0.1757], ["O", "8j", 0.1202, 0.1274, 0.3308], ["O", "8j", 0.2047, 0.1908, 0.7917]], "relaxed_in": "r²SCAN+rVV10", "starting_structure": "a measured one from the Crystallography Open Database"}, "values": {"host_band_gap_eV": 3.25, "stable_charges": [1, -1], "further_charges_may_be_stable": true, "transition_levels": [{"charges": "+1/-1", "above_valence_band_eV": 2.5, "below_conduction_band_eV": 0.75}]}, "ground_state": {"method": "r²SCAN+rVV10", "program": "our DFT code", "energy_above_hull_meV_per_atom": 172, "magnetic_order": "none"}, "notes_on_the_results": {"notes": ["As the Fermi level rises through the gap, the defect's charge goes from +1 to −1. (+1/−1) lies 2.50 eV above the valence-band top and 0.75 eV below the conduction-band bottom. It takes more than one electron at once, but there the charge 0 lies 0.01 eV higher, so near that a negative U isn't shown.", "Counting from the valence-band top, the study from r²SCAN+rVV10's energies, in the same gap, has (+1/0) at 2.29 eV; (0/−1) at 2.37 eV.", "At a charge of +1, it has 1 C at 1.38 Å, where O had 1 C at 1.27 Å. At a charge of −1, it has 2 H at 2.00 to 2.32 Å and 2 Pb at 2.35 to 2.38 Å, where O had 1 C at 1.27 Å and 1 Pb at 2.55 Å (of which 1 C is now 3.11 Å away), and lies 2.2 Å off the site.", "At a charge of −1 it has moved so far that it is really an interstitial beside a vacancy. Only the nearest neighbours are listed, so longer bonds may be left out."], "on_the_method": {"known_error": "Twenty donors' levels were 0.13 eV from measured ones on average, but the eight deeper than 0.1 eV were 0.3 off and the worst 1.2."}}, "run_times": {"this_property": ["Our DFT code, r²SCAN single point (32 atoms, 36 k-points): 16 s on 4 vCPUs (AMD EPYC).", "Our DFT code, r²SCAN single point (32 atoms, 120 k-points): 10 s on 16 vCPUs (AMD EPYC).", "Our DFT code, r²SCAN single point with band energies, 3 runs (32 atoms, 36 k-points): from 9 s (bands at 33 k-points) to 14 s (bands at 99 k-points) on 16 vCPUs (AMD EPYC), summing to 32 s.", "Our DFT code, HSE06 single point with band energies (32 atoms, 36 k-points, bands at 1 k-point): 2.1 min on 16 vCPUs (AMD EPYC).", "Our DFT code, r²SCAN single point with band energies (32 atoms, 63 k-points, bands at 4 k-points): 6 s on 16 vCPUs (AMD EPYC).", "Our DFT code, r²SCAN DFPT Γ-point phonons, permittivity and Born charges with their ground state (32 atoms, 54 k-points, further k-points of its own for the field's response): 73 s on 16 vCPUs (AMD EPYC).", "pydefect, finite-size charge corrections, 14 runs: 2 to 3 s each on 4 vCPUs, summing to 31 s.", "Its runs, timed or not, include those on the perfect crystal, and the semilocal search for the defect's structures."]}}